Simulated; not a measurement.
{"formula": "RbLiCdS2", "space_group": "C2/m", "property": "band gap", "method": {"name": "HSE06, without phonons or spin–orbit coupling, but for the values that name the coupling", "program": "dft", "known_error": "In our tests on 150 semiconductors to which it gave 1 to 4 eV, HSE06 missed the measured gap by 0.3 eV on average, and was up to about 1 eV too narrow in ionic ones."}, "structure": {"cell": {"a": 13.159, "b": 4.214, "c": 9.307, "beta": 98.71}, "sites": [["Rb", "4i", 0.1584, 0, 0.1616], ["Li", "4i", 0.1812, 0, 0.5573], ["Cd", "4i", 0.4464, 0, 0.3206], ["S", "4i", 0.1265, 0, 0.8058], ["S", "4i", 0.3668, 0, 0.567]], "relaxed_in": "r²SCAN+rVV10", "starting_structure": "a calculated one from the Alexandria database"}, "values": {"band_gap_eV": 2.96, "gap_type": "direct", "valence_top_at": "Γ", "conduction_bottom_at": "Γ", "least_direct_gap_eV": 2.96, "band_gap_with_spin_orbit_eV": 2.96}, "ground_state": {"method": "r²SCAN+rVV10", "program": "dft", "energy_above_hull_meV_per_atom": 27, "band_gap_eV": 2.35, "magnetic_order": "none"}, "notes_on_the_results": {"notes": ["Spin–orbit coupling doesn't change the gap in r²SCAN on this structure, and so is taken not to change HSE06's.", "The remaining notes are on the crystal's structure and ground state.", "The crystal lies 27 meV per atom above another structure of this formula, one from OQMD in space group I-4m2."]}, "run_times": {"this_property": ["HSE06 single point (10 atoms, 48 k-points): 17 s on 16 vCPUs (Intel Xeon).", "r²SCAN single point, 2 runs (10 atoms): 11 s (48 k-points) and 24 s (162 k-points) on 4 vCPUs (Intel Xeon).", "r²SCAN single point with band energies (10 atoms, 48 k-points, bands at 85 k-points): 10 s on 16 vCPUs (Intel Xeon).", "r²SCAN single point with band energies (10 atoms, 48 k-points, bands at 11 k-points): 9 s on 4 vCPUs (Intel Xeon).", "r²SCAN+SOC single point with band energies (10 atoms, 48 k-points, with a search for the band edges over many further k-points): 14 s on 16 vCPUs (Intel Xeon).", "Together these used 14 vCPU-minutes.", "Of these, the runs added for a study of the band edges with spin–orbit coupling (methods run: r²SCAN, r²SCAN+SOC) used 9.3 vCPU-minutes.", "A calculation may also rest on runs that weren't added for it."]}}